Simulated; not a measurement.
{"formula": "Si", "space_group": "I-43m", "property": "effective masses", "method": {"name": "r²SCAN without spin–orbit coupling or phonons, as the bare bands' conductivity masses, averaged over each edge's carriers at 300 K", "program": "The DFT code and BoltzTraP2 26.3.1", "known_error": "In our tests against HSE06 with spin–orbit coupling, r²SCAN's mean masses were 8% off for the electrons of 12 semiconductors and 13% off for the holes of nine, which were mostly too light."}, "notes": ["The distance to the next band is the least at one k-point, among the states within 0.1 eV of the edge.", "Coordinates of k are in the reciprocal axes of the conventional cell.", "The remaining notes are on the crystal's structure and ground state.", "The gap in r²SCAN is typically 20 to 30% too narrow, by our tests."], "caution": "The crystal's structure or ground state is in some doubt; see the notes after the results.", "values": {"electron_mass_mₑ": 0.93, "electron_density_of_states_mass_mₑ": 3.0, "effective_density_of_conduction_states_at_300_K_per_cm3": 1.3e+20, "conduction_bottom_at": "near k = (0.76, 0.01, 0.01)", "distance_to_the_next_conduction_band_eV": 0.0, "hole_mass_mₑ": 0.56, "hole_density_of_states_mass_mₑ": 3.0, "effective_density_of_valence_states_at_300_K_per_cm3": 1.3e+20, "valence_top_at": "N", "distance_to_the_next_valence_band_eV": 0.0}, "measured": ["Measured on Si (phase not stated): electron mass 0.19 m_e (smallest effective mass).", "Measured on Si (phase not stated): electron mass 0.19 m_e (lowest value of the anisotropic mass).", "Measured on Si (Fd-3m): hole mass 0.49 m_e (300 K).", "Measured on Si (phase not stated): hole mass 0.16 m_e (smallest effective mass)."], "structure": {"cell": {"a": 10.061}, "sites": [["Si", "2a", 0, 0, 0], ["Si", "8c", 0.1357, 0.1357, 0.1357], ["Si", "12d", 0.25, 0.5, 0], ["Si", "24g", 0.0847, 0.0847, 0.3567]], "relaxed_in": "r²SCAN", "starting_structure": "a calculated one from the Alexandria database"}, "ground_state": {"method": "r²SCAN", "program": "dft", "energy_above_hull_meV_per_atom": 108, "magnetic_order": "none"}, "notes_on_the_results": {"notes": ["The remaining notes are on the crystal's structure and ground state.", "Another structure of this formula, a measured one (COD 4104917) in space group Fd-3m, lies 108 meV per atom below the crystal."]}, "run_times": {"this_property": ["r²SCAN single point with band energies, 2 runs (23 atoms, 3×3×3 k-mesh): 10 s (bands at 1 k-point) and 14 s (bands at 10 k-points) on 4 vCPUs (AMD EPYC).", "r²SCAN single point with band energies, 5 runs (23 atoms, 3×3×3 k-mesh): from 16 s (bands at 69 k-points) to 47 s (bands at 320 k-points) on 16 vCPUs (AMD EPYC), summing to 2.5 min.", "BoltzTraP2, band interpolation and Boltzmann transport (23 atoms, 11 bands, 478 irreducible k-points): 12 s on 4 vCPUs (AMD EPYC).", "Together these used 42 vCPU-minutes."]}}